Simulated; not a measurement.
{"formula": "BaYSn3", "space_group": "Cmcm", "property": "relaxed structure and formation energy", "method": {"name": "r²SCAN", "program": "dft", "known_error": "On alloys and other crystals with few anions or none in our tests, it missed measured formation enthalpies by 0.05 eV per atom and volumes by 1.5% on average. Its competing phases and elements may have used any of our builds. Put on one zero, their energies agreed within 0.13 meV per atom in nine of ten, but about one magnetic run in fifty ended in another state."}, "notes": ["A learned potential took the relaxation's first steps, and DFT finished it. No distortion of lower symmetry was looked for, except any that an order of spins or orbitals brings, so the crystal may be unstable against one.", "The values with spin–orbit coupling rest on a further run, with no atom moved. All the others leave it out.", "The hull is built from a list of measured and predicted phases of these elements, in the same method. Most of those were relaxed by a learned potential and then loosely by DFT, which in a few left the potential's cell as it was.", "In our tests the cohesive energies of 22 transition metals missed by 0.4 eV per atom on average, and a compound carries its elements' errors in proportion.", "The states at the Fermi level are averaged over about 0.1 eV.", "A label such as Sn1 counts that element's sites, in the structure's order.", "Our list of phases has no other structure of this formula, so none was compared.", "r²SCAN puts grey tin, the reference for Sn, about 0.1 eV per atom too far below white tin, the metal (against the real difference in Mehl et al., arXiv:2010.07168). So a metal's formation energy can be about 0.1 eV too high for each Sn atom, as our fit to measured intermetallics also finds, with a wide scatter. That changes its energy above the hull only where elemental Sn is a competing phase."], "structure": {"cell": {"a": 4.795, "b": 30.399, "c": 4.487}, "sites": [["Ba", "4c", 0, 0.0787, 0.25], ["Y", "4c", 0, 0.7972, 0.25], ["Sn", "4c", 0, 0.3674, 0.25], ["Sn", "4c", 0, 0.4723, 0.25], ["Sn", "4c", 0, 0.6957, 0.25]], "relaxed_in": "r²SCAN", "before_relaxation": {"source": "a calculated one from the Alexandria database", "space_group": "Cmcm", "cell": {"a": 4.747, "b": 30.543, "c": 4.527}, "sites": [["Ba", "4c", 0, 0.0802, 0.25], ["Y", "4c", 0, 0.7962, 0.25], ["Sn", "4c", 0, 0.3685, 0.25], ["Sn", "4c", 0, 0.4717, 0.25], ["Sn", "4c", 0, 0.6951, 0.25]]}}, "values": {"formation_energy_eV_per_atom": -0.673, "energy_above_hull_meV_per_atom": 86, "cohesive_energy_eV_per_atom": 3.86, "band_gap_eV": 0.0, "states_at_fermi_level_per_eV_per_atom": 0.46, "unenhanced_sommerfeld_coefficient_mJ_per_K2_per_mol_of_atoms": 1.08, "density_g_per_cm3": 5.91, "volume_Å3_per_atom": 32.71, "magnetic_order": "none", "formation_energy_with_spin_orbit_eV_per_atom": -0.676, "band_gap_with_spin_orbit_eV": 0.0, "states_at_fermi_level_with_spin_orbit_per_eV_per_atom": 0.46, "dimensions_of_bonding": 3, "is_polar": false, "nearest_neighbours_Å": {"Sn–Sn": 2.81, "Y–Sn": 3.09, "Ba–Sn": 3.63}, "neighbours": {"Ba": "10 Sn (4 at 3.63, 4 at 3.67 and 2 at 4.03 Å) [2 more Sn at 4.29 Å]", "Y": "7 Sn (1 at 3.09, 2 at 3.21 and 4 at 3.29 Å)", "Sn1": "3 Sn (2 at 2.95 and 1 at 3.19 Å), 2 Y at 3.21 Å and 4 Ba at 3.67 Å", "Sn2": "3 Sn (2 at 2.81 and 1 at 3.19 Å, the nearest two 106° apart) and 6 Ba (4 at 3.63 and 2 at 4.03 Å)", "Sn3": "2 Sn at 2.95 Å and 5 Y (1 at 3.09 and 4 at 3.29 Å)"}, "lowest_mixture_of_other_formulas": [{"formula": "BaSn2", "space_group": "P-3m1", "share_of_atoms": 0.6, "formation_energy_eV_per_atom": -0.696, "structure_is_from": "the Materials Project"}, {"formula": "YSn", "space_group": "Cmcm", "share_of_atoms": 0.4, "formation_energy_eV_per_atom": -0.853, "structure_is_by_analogy": true}], "energy_above_that_mixture_meV_per_atom": 86}, "notes_on_the_results": {"notes": ["The formation energy is relative to bcc Ba, hcp Y (ferromagnetic in r²SCAN, unlike the real metal; the moments lower that metal by about 40 meV per Y atom) and grey Sn.", "No lower state came from starting with parallel or opposed spins."]}, "run_times": {"relaxation_and_ground_state": ["The learned potential PET-MAD, first guess at the structure, which DFT may not use (10 atoms): 12 s on 4 vCPUs (AMD EPYC).", "r²SCAN single point, 9 runs (10 atoms): from 9 s (120 k-points, light settings) to 34 s (112 k-points, spin-polarised, light settings) on 4 vCPUs, summing to 2.8 min.", "r²SCAN single point, 4 runs (20 atoms, spin-polarised, light settings): from 14 s (56 k-points) to 45 s (98 k-points) on 16 vCPUs (Intel Xeon), summing to 91 s.", "r²SCAN relaxation (10 atoms, 112 k-points, 6 steps): 10 s on 16 vCPUs (Intel Xeon).", "r²SCAN single point with band energies (10 atoms, 140 k-points, bands at 166 k-points): 28 s on 16 vCPUs (Intel Xeon).", "r²SCAN single point with density of states (10 atoms, 72 k-points, 576-point k-mesh for the density of states): 14 s on 16 vCPUs (Intel Xeon).", "r²SCAN+SOC single point with density of states (10 atoms, 72 k-points, 576-point k-mesh for the density of states): 38 s on 16 vCPUs (Intel Xeon).", "Together these used 60 vCPU-minutes."]}}